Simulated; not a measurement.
{"formula": "TlCuHfS3", "space_group": "Cmcm", "property": "large polarons", "method": {"name": "r²SCAN, by Fröhlich's model and Feynman's solution of it, from the band masses, the Born charges and the vibrations at Γ", "program": "dft", "known_error": "In our tests on six simple semiconductors and halides, the electrons' coupling lay within 20% of the value that follows from measurements in five (listed by Devreese, arXiv:cond-mat/0004497) and was half of it in CuCl (whose measured phonon we took from memory), and holes, edges of d or f bands and compounds of Pb, Bi or Po weren't tested."}, "notes": ["Spin–orbit coupling is left out. Where an edge is made of the levels of Tl or Hf, other than s levels, it can change that carrier's mass severalfold, and the other values change with the mass.", "Masses are in electron masses, at the polar phonons' energy from each band edge, and α is the Fröhlich coupling. The model leaves out short-range forces, which can trap a carrier whatever its α.", "Here k is in the reciprocal vectors of the cell that is given.", "The remaining notes are on the crystal's structure and ground state.", "r²SCAN puts Cu's and Ag's filled d levels too high, so such a compound's gap is typically 0.6 to 1.1 eV too narrow, and can close."], "caution": "Some of these results are doubtful; see the notes after them.", "values": {"electron_frohlich_coupling": 1.87, "electron_polaron_binding_meV": 48, "electron_polaron_mass_m_e": 1.0, "hole_frohlich_coupling": 2.12, "hole_polaron_binding_meV": 53, "hole_polaron_mass_m_e": 1.4, "mean_longitudinal_polar_phonon_meV": 26}, "structure": {"cell": {"a": 3.704, "b": 14.248, "c": 9.76}, "sites": [["Tl", "4c", 0, 0.2578, 0.25], ["Cu", "4c", 0, 0.5398, 0.25], ["Hf", "4a", 0, 0, 0], ["S", "4c", 0, 0.9409, 0.25], ["S", "8f", 0, 0.3795, 0.5486]], "relaxed_in": "r²SCAN", "starting_structure": "a calculated one from the Materials Project"}, "ground_state": {"method": "r²SCAN", "program": "dft", "energy_above_hull_meV_per_atom": 0, "magnetic_order": "none"}, "notes_on_the_results": {"notes": ["ε∞ is 8.72 and ε₀ is 35.5, and 1/ε∞ − 1/ε₀, as a mean over directions, is 0.0861. The longitudinal polar modes that screen most lie between 12 and 39 meV. One mean stands for them only roughly.", "Electrons, at Γ: the conductivity mass is 0.64, and α uses ⟨√m⟩² = 0.81. Summed over the polar modes, α is 1.87, and with a mean phonon of 25 meV the length √(ħ/2mω) is 13.7 Å. The polaron is bound by 48.1 meV, and its mass is 1.0. With the band's anisotropy, the coupling is taken to add to the polaron's mass as α = 2.32 would in a round band. By direction and band, the masses run from about 0.30 to 2.0 or more, so one mass stands for them only roughly.", "Holes, at the zone-boundary point k = (0, 1, 0): the conductivity mass is 0.70, and α uses ⟨√m⟩² = 0.99. Summed over the polar modes, α is 2.12, and with a mean phonon of 24 meV the length √(ħ/2mω) is 12.6 Å. The polaron is bound by 52.9 meV, and its mass is 1.4. With the band's anisotropy, the coupling is taken to add to the polaron's mass as α = 3.17 would in a round band. By direction and band, the masses run from about 0.29 to 11 or more, so one mass stands for them only roughly. At Γ the valence bands are within 0.03 eV of this edge, which a parabola with that conductivity mass wouldn't be, so the holes' values are rough.", "With so narrow a calculated gap, ε∞ and a light band's mass can be far off, and the polarons' values with them."]}, "run_times": {"this_property": ["r²SCAN DFPT Γ-point phonons, permittivity and Born charges with their ground state (12 atoms, 120 k-points, further k-points of its own for the field's response): 3.0 min on 16 vCPUs (Intel Xeon).", "r²SCAN single point with band energies, 5 runs (12 atoms, 48 k-points): from 11 s (bands at 4 k-points) to 26 s (bands at 56 k-points) on 4 vCPUs (Intel Xeon), summing to 91 s.", "Together these used 54 vCPU-minutes."]}}